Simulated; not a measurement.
{"formula": "Hf3ZrMn2", "space_group": "P4/mmm", "property": "orbital make-up of the electronic states", "method": {"name": "r²SCAN, with Löwdin's projections of the states", "program": "our DFT code", "known_error": "In our tests on 61 crystals, our DFT code and VASP agreed within 0.05 eV on a centre and 1 point on a share nine times in ten, but another choice of orbitals often changes a share by 10 to 60% of itself, and typically moves a centre by 0.1 eV, or by 0.3 for an early metal's d and 0.7 for a metal's p."}, "notes": ["Our DFT code projects the states on free atoms' orbitals, made orthogonal by Löwdin's method, and our own script averages over energy, so counts and shares are approximate.", "A shell's centre is the mean energy of the middle 80% of its filled states, over all its element's atoms, and its marks are the means around their 10% and 90% points. Its count includes its share of the bonds, so a formally empty shell has one too.", "Energies are from the Fermi level, and states are counted down to −12 eV, or −17 for Hf 5d and Zr 4d. A shell may have gaps between its marks, so its centre is a mean and needn't be a level. Weight in a distant band can pull a mark far out, and the centre too.", "Densities of states are of both spins, and are converged to about 5%, except beside narrow peaks and in dips. Those at the Fermi level are averaged over about 0.1 eV, so beside a steep edge they take in its tail.", "The rest of the states lies in shells that aren't named, such as most elements' outer s, or in no orbital, as between the atoms. Most metals' empty p shells aren't projected on, so their neighbours' counts and shares take in part of that weight.", "These states are calculated without spin–orbit coupling, which would split Hf 5d.", "The remaining notes are on the crystal's structure and ground state.", "r²SCAN can give a metal moments that are too large, or that the real one lacks, and can choose the wrong order.", "r²SCAN's large moments on Mn made several metals' volumes over 5% too large in our tests."], "caution": "The crystal's structure or ground state is in some doubt; see the notes after the results.", "values": {"filled_shells": {"Hf 5d": {"electrons_per_atom": 3.2, "centre_eV": -1.64, "lower_mark_eV": -3.6, "upper_mark_eV": -0.3}, "Zr 4d": {"electrons_per_atom": 3.2, "centre_eV": -1.43, "lower_mark_eV": -3.0, "upper_mark_eV": -0.4}, "Mn 3d": {"electrons_per_atom": 5.6, "centre_eV": -2.51, "lower_mark_eV": -3.6, "upper_mark_eV": -0.7}}, "states_at_the_fermi_level_per_eV_per_atom": 0.82, "mean_states_per_eV_per_atom_in_ranges_from_the_fermi_level": {"−1.5 to 0 eV": 1.09, "−0.3 to 0 eV": 0.94, "0 to 0.3 eV": 0.93, "0 to 1.5 eV": 1.02}, "shares_at_the_fermi_level_percent": {"Hf 5d": 49, "Mn 3d": 19, "Zr 4d": 14, "the rest": 18}, "states_at_the_fermi_level_per_eV_per_atom_of_its_element": {"Hf 5d": 0.8, "Zr 4d": 0.71, "Mn 3d": 0.47}}, "structure": {"cell": {"a": 3.108, "c": 12.236}, "sites": [["Hf", "1a", 0, 0, 0], ["Hf", "2g", 0, 0, 0.3108], ["Zr", "1d", 0.5, 0.5, 0.5], ["Mn", "2h", 0.5, 0.5, 0.1535]], "relaxed_in": "r²SCAN", "starting_structure": "a calculated one from the Alexandria database"}, "ground_state": {"method": "r²SCAN", "program": "our DFT code", "energy_above_hull_meV_per_atom": 114, "magnetic_order": "antiferromagnetic"}, "notes_on_the_results": {"notes": ["Within 1.5 eV of the Fermi level the density of states, per eV and atom and averaged over about 0.1 eV, is highest (1.53) at +1.40 eV. Within 1.5 eV of the Fermi level it is lowest (0.66) at −1.35 eV.", "The remaining notes are on the crystal's structure and ground state.", "Against the structure on which the magnetic orders were first compared, the lowest one's relaxation strains the crystal by up to 5.8% and shifts atoms by up to 0.05 Å."]}, "run_times": {"this_property": ["Our DFT code, r²SCAN single point with density of states (6 atoms, 363 k-points, 2,646-point k-mesh for the density of states, spin-polarised): 48 s on 16 vCPUs (AMD EPYC)."]}}